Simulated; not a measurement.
{"film": "amorphous InGaZnO₄ of low density (4.75 g/cm³)", "defect": "one added Cl", "series": "Added Cl atoms in amorphous InGaZnO₄ of low density (4.75 g/cm³), from site to site", "method": "Plane-wave PAW DFT in our DFT code, at the one k-point (¼, ¼, ¼) and at the film's own fixed lattice. r²SCAN found the structures, with the middle of a smooth cutoff at 330 eV in the searches and then at 540 eV. HSE06, DD-PBE0 and HISS are single points at those structures, at 510 eV. DD-PBE0 has 1/ε∞ = 0.337 of exact exchange, by the film's calculated ε∞, and HISS is a double range-separated hybrid. An even number of electrons was relaxed without spin, and then tested for a lower magnetic state in r²SCAN, but not in the hybrids. \"HSE06, relaxed\" is no single point, but has each structure converged again in HSE06. At each charge DFT relaxed starting structures about the site. Where a first round of those gave a form of the wanted sort, with an even number of electrons, a learned potential proposed more. The lowest form of that sort was taken, which needn't be the lowest in the cell. Where hops were searched, it then settled, step by step, into any lower minimum that it reaches with its charge kept, either over less than 0.2 eV or, if that minimum is no hop away, by a way no higher than its lowest hop. The film wasn't annealed about it. Only the ion Cl⁻ was searched, between the film's atoms or in the place of an O that it pushes out. The first starts lay within about 3.5 Å of the chosen O, and were followed wherever they relaxed to. A formation energy has the Fermi level at the same method's conduction edge, counts Cl from ½Cl₂ at rest, and has Kumagai and Oba's correction for a charge's images. The edges are from a 2×2×2 mesh through Γ. Electrons that spread over more than a quarter of the atoms are the band's, and give no value. Atoms' charges and spins, lengths and harmonic wavenumbers are r²SCAN's, the last with all but the defect's own atoms held. A free energy adds the ideal gases, those atoms' modes and an O₂'s spin states, less the chosen O's three modes for each O of the film that those atoms include or replace, and no other change in the film's vibrations or edges. To see whether the glass itself had relaxed, each of r²SCAN's forms was undone and relaxed, which can miss a gain. A form one hop away wasn't, and may include one. It's the end of a hop that was recorded, and others may end lower. In, Ga and Zn count as bonded to O, F or N within 2.65, 2.35 and 2.5 Å, and to Cl within 0.35 more. Two anions are bonded within 2.1 Å, or 2.3 with Cl. A metal's count of O leaves out an added O₂. Its bond to O is broken or made if it passes that length by 0.15 Å on both sides. Coordinates are in Å from the middle of the defect's anions, or from the O that has most of a lone hole, as are a form's distances to the chosen site and to other forms. The film's change leaves out any atom that is added or taken out, with its bonds.", "film's_making": "The film is modelled by 8 cubic, periodic and stoichiometric cells of 168 atoms, with no surface and no hydrogen of their own. A learned potential cooled each from a melt, at 10 K/ps from 1,900 to 700 K, in a swollen box that it then released, which left it less dense, with wider voids. r²SCAN relaxed the cells to zero pressure, though a cube keeps a shear stress of about 1 GPa, and aged them: it put a vacancy (neutral, and +2) or a proton at each O, or a hydride beside each metal atom, relaxed, undid that and relaxed again, and kept any form that was over 0.04 eV lower with no O–O or metal–metal bond. A wider search can still find lower ones. A sputtered or ALD film isn't made so, and its structure may differ.", "known_errors": "At 30 sites of ten such defects in three compositions, r²SCAN's search was repeated with up to twice the starts and other random shakes. Of their 55 forms, 51 kept their energy within 0.05 eV. The other four differed by 0.3 to 0.5 eV (20 to 35% of r²SCAN's mean gap), two each way, so a search can miss a lower form. In cells four times as large, relaxed again in r²SCAN at the lower cutoff and with no new search, 55 formation energies moved by 0.13 eV, and 39 levels by 0.12 (root mean squares; both about 9% of that gap). Those of charged added O, of two holes and of two trapped electrons moved by up to 0.5. At the same structures, 16 r²SCAN levels differed in VASP by 0.04 eV, and 47 formation energies by 0.08 (root mean squares; 3 and 6% of that gap).", "lab_check": "No energy or level of this defect in an amorphous film was compared with a measurement, so those and their trends with composition are unchecked. In crystals, the enthalpies of making ZnCl₂, GaCl₃ and InCl₃ from their metals' oxides and Cl₂, with O₂ given off, were compared with measured ones, at 298 K and with r²SCAN's harmonic modes. HSE06's were 0.06 eV off for each Cl (a root mean square; 25% of these small enthalpies), within our bar of 0.2 eV, r²SCAN's 28%, DD-PBE0's 24% and HISS's 9%. HSE06's changes between metals were off by 12% of the measured changes, within our bar of 50%. None has dispersion, which would lower these open crystals, so errors may cancel there. HSE06's gap of amorphous InGaZnO₄ is 21% under measured ones, and DD-PBE0's and HISS's are 8 to 9% over.", "cell": {"atoms": "In24 Ga24 Zn24 O96", "side_Å": 13.84, "film's_density_g/cm³": 4.75}, "site": "cell 6, site 102, an O that was chosen at random, apart from its cell's others", "cell's_gap_eV": {"r²SCAN": 1.45, "HSE06": 2.57, "DD-PBE0": 4.1, "HISS": 3.4, "HSE06, relaxed": 2.64}, "calculated_static_permittivity_in_the_correction": 8.0, "charges": [{"charge": "−1", "starting_structures": "45", "it_is": "a chloride ion", "its_anions": [{"atom": "Cl", "its_metals_(and_how_many_O_each_has)": "Zn at 2.25 Å (3 O), Zn at 2.67 Å (4 O)", "Bader_charge_e": -0.67}], "from_the_chosen_site_Å": 6.07, "film's_change": {"furthest_move": "Zn by 0.70 Å", "move_over_0.5_Å": "2 Zn and 1 O", "bonds_made": "2 Zn–O"}, "atoms_within_3.5_Å_xyz": "Cl 0.00 0.00 0.00; Zn 0.43 -0.25 -2.19; Zn -0.72 2.36 1.03; O -0.17 -3.18 1.00; O -0.83 3.05 -1.08; O 0.20 -2.22 -2.58; O 1.15 2.96 1.44", "its_own_atoms'_wavenumbers_cm⁻¹": [242, 126, 63], "formation_energy_eV": {"r²SCAN": -2.29, "HSE06": -2.35, "DD-PBE0": -3.01, "HISS": -2.72, "HSE06, relaxed": -2.39}, "of_which_the_images'_correction_in_r²SCAN_eV": 0.18, "to_add_for_a_free_energy_eV": {"against": "1 bar of Cl₂", "100 °C": 0.3}}], "note_on_the_runs": "A run of rough relaxations has up to four, with the time of all and the steps of the longest.", "run_times": ["rough r²SCAN relaxations of a search, in our DFT code, 13 runs (168 to 169 atoms): 96 to 3,389 s each on 4 vCPUs (AMD EPYC, Intel Xeon).", "relaxations with a learned potential, and not DFT (169 atoms): 7 s on one shared H100.", "r²SCAN relaxation and single point, in our DFT code, 2 runs (168 to 169 atoms): 196 to 246 s each on 8 vCPUs (AMD EPYC, Intel Xeon).", "single points in HSE06, DD-PBE0, HISS, with the search for lower states, in our DFT code (169 atoms): 54 s on one H100.", "HSE06 relaxation and single point, in our DFT code, 2 runs (168 to 169 atoms): 25 to 35 s each on one H100.", "r²SCAN force constants by finite differences, in our DFT code, 2 runs (168 to 169 atoms): 318 to 641 s each on 8 vCPUs (AMD EPYC, Intel Xeon).", "the molecule Cl₂ in each method, with its modes, in our DFT code (2 atoms): 190 s on 8 vCPUs (Intel Xeon).", "rough r²SCAN relaxations of a search, in our DFT code (168 atoms): 63 s on 8 vCPUs (AMD EPYC).", "single points in HSE06, DD-PBE0, HISS, with the search for lower states, in our DFT code (168 atoms): 61 s on one H200.", "single points in r²SCAN, HSE06, DD-PBE0, HISS, with the search for lower states, in our DFT code (168 atoms): 139 s on one H200.", "single points in HSE06, with the search for lower states, in our DFT code (168 atoms): 41 s on one H200."]}